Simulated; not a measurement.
{"formula": "CuScSn2S5", "space_group": "Cmc2_1", "property": "elastic stiffness", "method": {"name": "r²SCAN, from the stresses under strains of about 1% with the atoms relaxed, at 0 K", "program": "dft", "known_error": "In our tests of r²SCAN on semiconductors and insulators without moments, the bulk modulus was typically 6% from the measured one (167 crystals), and the shear modulus 4%, mostly too high (57). The strained cells have tetrahedra with Blöchl's correction."}, "notes": ["The constants are the independent ones, in Voigt's notation, with x along a and y in the plane of a and b.", "The first three moduli are a polycrystal's, as Hill's means of Reuss's and Voigt's bounds, and they give the sound speeds and the Debye temperature. The hydrostatic bulk modulus is a single crystal's, in the limit of zero pressure. The minimum conductivity is Cahill's estimate of what vibrations alone would carry in the same solid fully disordered, at high temperature, and isn't the crystal's.", "An elastically stable crystal can still have unstable vibrations.", "The values leave out spin–orbit coupling.", "The remaining notes are on the crystal's structure and ground state.", "r²SCAN puts Cu's and Ag's filled d levels too high, so such a compound's gap is typically 0.6 to 1.1 eV too narrow, and can close."], "values": {"bulk_modulus_GPa": 51.6, "shear_modulus_GPa": 26.6, "young_modulus_GPa": 68.1, "poisson_ratio": 0.28, "elastically_stable": true, "elastic_constants_GPa": {"C11": 129, "C12": 27.5, "C13": 34.5, "C22": 81.4, "C23": 31.0, "C33": 77.5, "C44": 22.0, "C55": 29.0, "C66": 21.3}, "density_g_per_cm3": 4.18, "hydrostatic_bulk_modulus_GPa": 50.4, "bulk_modulus_bounds_GPa": [50.4, 52.7], "shear_modulus_bounds_GPa": [25.7, 27.5], "universal_anisotropy_index": 0.38, "bulk_over_shear_modulus": 1.94, "young_moduli_along_x_y_z_GPa": [111, 67.3, 60.9], "linear_compressibilities_along_x_y_z_per_TPa": [3.92, 7.92, 7.99], "longitudinal_sound_speed_km_per_s": 4.57, "transverse_sound_speed_km_per_s": 2.52, "mean_sound_speed_km_per_s": 2.81, "debye_temperature_K": 297, "minimum_lattice_thermal_conductivity_W_per_m_K": 0.67}, "structure": {"cell": {"a": 3.697, "b": 16.913, "c": 12.879}, "sites": [["Cu", "4a", 0, 0.0802, 0], ["Sc", "4a", 0, 0.2968, 0.3698], ["Sn", "4a", 0, 0.3527, 0.0975], ["Sn", "4a", 0, 0.4395, 0.784], ["S", "4a", 0, 0.0221, 0.1571], ["S", "4a", 0, 0.1385, 0.3765], ["S", "4a", 0, 0.2091, 0.7237], ["S", "4a", 0, 0.2167, 1.001], ["S", "4a", 0, 0.4457, 0.402]], "relaxed_in": "r²SCAN", "starting_structure": "a calculated one from the Alexandria database"}, "ground_state": {"method": "r²SCAN", "program": "dft", "energy_above_hull_meV_per_atom": 81, "magnetic_order": "none"}, "run_times": {"this_property": ["r²SCAN relaxation in a fixed cell for the elastic constants, 7 runs (18 atoms, 1,445 k-points): from 89 s (4 steps) to 4.4 min (8 steps) on 16 vCPUs (AMD EPYC), summing to 20 min.", "r²SCAN single point for the elastic constants (18 atoms, 1,445 k-points): 76 s on 16 vCPUs (AMD EPYC).", "Together these used 5.6 vCPU-hours."]}}